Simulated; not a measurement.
{"formula": "Na2NiGaF7", "space_group": "Imma", "property": "altermagnetism and spin splitting", "method": {"name": "r²SCAN+U (U = 2.4 eV on Ni)", "program": "dft", "known_error": "Its classing of a given order agreed with a second analysis for all 137 antiferromagnets in our tests, and r²SCAN overstated the largest splitting by 40% in the one metal that we set against photoemission (Yang et al., arXiv:2405.12575)."}, "notes": ["These values belong to the calculated collinear order, which may well not be the real one, and another order would have others.", "A mean splitting is over a k-mesh with points where symmetry allows no splitting, which in our tests made it typically 5% too low, and can hide most of a small one.", "The remaining notes are on the crystal's structure and ground state.", "In our tests on five chlorides and bromides, the gap in r²SCAN with a U was up to 1.5 eV too narrow. We have tested no fluoride, whose gap may be several eV too narrow.", "r²SCAN+U can choose the wrong magnetic order, or give one to a crystal that really has none."], "caution": "Some of these results are doubtful; see the notes after them.", "structure": {"cell": {"a": 7.131, "b": 10.194, "c": 7.409}, "sites": [["Na", "4a", 0, 0, 0], ["Na", "4c", 0.25, 0.25, 0.25], ["Ni", "4d", 0.25, 0.25, 0.75], ["Ga", "4b", 0, 0, 0.5], ["F", "4e", 0, 0.25, 0.8609], ["F", "8h", 0, 0.0881, 0.2721], ["F", "16j", 0.196, 0.115, 0.563]], "relaxed_in": "r²SCAN+U (U = 2.4 eV on Ni)", "starting_structure": "a calculated one from the Materials Project"}, "values": {"is_altermagnet": true, "largest_spin_moment_within_a_sphere_μB": 1.74, "wave_type": "d", "mean_splitting_in_the_top_1_eV_of_filled_states_eV": 0.013, "mean_splitting_in_the_bottom_1_eV_of_empty_states_eV": 0.031, "largest_splitting_in_those_filled_states_eV": 0.115, "is_clearly_below_other_sorts_of_order": false, "best_other_order_less_best_altermagnet_meV_per_magnetic_atom": 0.5}, "ground_state": {"method": "r²SCAN+U", "program": "dft", "energy_above_hull_meV_per_atom": 3, "magnetic_order": "antiferromagnetic"}, "notes_on_the_results": {"notes": ["In the calculated order, spins are opposed in all of the Ni–Ni pairs at 3.57 Å. The real crystal's pattern can be another.", "It is an altermagnet, of d-wave type. No translation or inversion takes one spin's atoms to the other's, but a twofold rotation does. So the two spins' bands are split, with a sign that changes across two surfaces through Γ. Of the orders that were searched, the best that isn't an altermagnet lies within 0.5 meV per Ni of it, which is too close to rank. That compares the best order of each sort on the structure and k-points of the search's rougher runs, and so leaves out what each gains by relaxing. An order that alternates from cell to cell is no altermagnet. For each of the 4 distinct ways to double the cell, the one that is most like this order was also run, with no atom moved from this order's own relaxed structure. The lowest of those, which alternates across the (011) planes, lies within 0.5 meV per Ni of it, which is too close to rank. The energy that is given for the best other order counts the lowest of the doubled cells too.", "The splittings leave out spin–orbit coupling, and are between each band and the same band of the other spin at its k-point. The largest splitting found in the top 1 eV of the filled states is 0.12 eV, between −0.85 and −0.73 eV from the valence top, at the zone-boundary point k = (0.5, 0, 0.5). Bands are paired in order of energy, which understates a splitting where they cross. Here k is in the reciprocal axes of the conventional cell."]}, "run_times": {"this_property": ["r²SCAN+U single point, 5 runs (spin-polarised): from 16 s (22 atoms, 4×4×4 k-mesh) to 38 s (44 atoms, 32 k-points) on 16 vCPUs (AMD EPYC), summing to 2.4 min."]}}